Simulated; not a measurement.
{"formula": "Fe2ZrF8", "space_group": "C2/m", "property": "Bader charges", "method": {"name": "r²SCAN+U (U = 2.5 eV on Fe), with Bader's analysis of the density", "program": "our DFT code", "known_error": "In our tests on over 100 crystals, our DFT code's and VASP's mean charges of an element differed by 0.01 e in the median, and by about 0.3 e at most, in perchlorates, where our DFT code's match a calculation with all the electrons."}, "notes": ["A Bader charge is not an oxidation state: in a salt it's usually smaller, and in an alloy it also counts how the atoms share the space.", "Our own script averages the atoms' charges, and gives any maximum of the density on a bond between two like atoms of a non-metal or metalloid to those atoms.", "The remaining notes are on the crystal's structure and ground state.", "In our tests on five chlorides and bromides, the gap in r²SCAN with a U was up to 1.5 eV too narrow. We have tested no fluoride, whose gap may be several eV too narrow.", "r²SCAN+U can choose the wrong magnetic order, or give one to a crystal that really has none."], "structure": {"cell": {"a": 9.479, "b": 7.106, "c": 4.376, "beta": 95.19}, "sites": [["Fe", "4i", 0.3785, 0, 0.7255], ["Zr", "2a", 0, 0, 0], ["F", "4i", 0.1713, 0, 0.7542], ["F", "4i", 0.409, 0, 0.2383], ["F", "8j", 0.1006, 0.2046, 0.2514]], "relaxed_in": "r²SCAN+U (U = 2.5 eV on Fe)", "starting_structure": "a calculated one from the Alexandria database"}, "values": {"mean_charges_e": {"Fe": 1.63, "Zr": 2.9, "F": -0.77}, "mean_basin_volumes_Å3": {"Fe": 10.1, "Zr": 9.9, "F": 14.6}}, "ground_state": {"method": "r²SCAN+U", "program": "our DFT code", "energy_above_hull_meV_per_atom": 70, "magnetic_order": "antiferromagnetic"}, "run_times": {"this_property": ["Our DFT code, r²SCAN+U single point with Bader charges (22 atoms, 144 k-points, spin-polarised): 30 s on 16 vCPUs (AMD EPYC)."]}}